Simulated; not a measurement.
{"series": "Knocking Si off bare NiSi(010), in the setting Pnma, whose b is the shortest axis, from atom 72", "what_changes": "the kick's angle from the normal, at one azimuth", "about": "These values are gathered from the members' own records, and the series may have further members that aren't given here. A pair of members is compared in the methods that have both. The methods disagree on it if two put it in opposite orders, each by more than any stated margin, and it's otherwise too close to tell if one is within that margin. Signs are counted likewise. A percentage is null where the mean size is within the margin. Agreement between methods doesn't show that they're right.", "quantities": [{"quantity": "the least kick that takes it off, in eV", "methods_and_checks": ["Molecular dynamics in r²SCAN in VASP, on few k-points, with each threshold found to within 3%. Where surfaces are compared, each has one site, chosen for its few bonds to the host, and beside a foreign atom if any is. It needn't be the easiest site. A group's atoms all get the same velocity, and the threshold for a recoil of just one of them could be quite different. A sample was searched again in other functionals. Three thresholds in r²SCAN were checked against electron-beam damage. A threshold's largest part is the energy to free an atom, which was checked by 24 elements' cohesive energies, without zero-point or spin–orbit terms. In r²SCAN those are a mean of 0.36 eV (6%) off, and the differences between elements 0.51 eV (25%), of which 94% have the right sign. The three thresholds meet the marks that were set beforehand, and those differences miss theirs, of 20%. Neither check has a surface of this sort, so it's unchecked."], "members": [{"member": "0°", "note": "After a weaker kick it comes back while moving fast sideways, and might then bounce off.", "r²SCAN": 7.02}, {"member": "25°", "note": "After a weaker kick it comes back while moving fast sideways, and might then bounce off.", "r²SCAN": 8.69}, {"member": "50°", "note": "It probably has to squeeze past another atom. After a weaker kick it comes back while moving fast sideways, and might then bounce off.", "r²SCAN": 12.1}]}, {"quantity": "the frozen removal energy, in eV", "methods_and_checks": ["In VASP, on few k-points. The energy to take the kicked atoms far away with every atom frozen, theirs and the slab's, as single points on the r²SCAN structure. The slab and the free atoms are each neutral, and each the lowest that a few starting spins led to. The other methods start from r²SCAN's electronic states, and only rVV10 has long-range dispersion. Nothing relaxes, so it's more than a desorption energy. It can't be measured."], "members": [{"member": "0°", "r²SCAN": 6.17, "r²SCAN+rVV10": 6.41, "PBEsol": 6.63, "RPBE": 5.37}, {"member": "25°", "r²SCAN": 6.17, "r²SCAN+rVV10": 6.41, "PBEsol": 6.63, "RPBE": 5.37}, {"member": "50°", "r²SCAN": 6.17, "r²SCAN+rVV10": 6.41, "PBEsol": 6.63, "RPBE": 5.37}], "agreement": {"margin": 0.1, "all methods": {"on_each_member's_sign": {"agree": 3, "disagree": 0}, "on_each_pair's_order": {"agree": 0, "disagree": 0, "too_close_to_tell": 3}}, "r²SCAN+rVV10 against r²SCAN": {"on_each_member's_sign": {"agree": 3, "disagree": 0}, "on_each_pair's_order": {"agree": 0, "disagree": 0, "too_close_to_tell": 3}, "mean_difference": 0.24, "mean_absolute_difference_as_percent_of_the_mean_size": 3.9, "mean_absolute_difference_in_changes_between_members_as_percent_of_their_mean_size": null}, "PBEsol against r²SCAN": {"on_each_member's_sign": {"agree": 3, "disagree": 0}, "on_each_pair's_order": {"agree": 0, "disagree": 0, "too_close_to_tell": 3}, "mean_difference": 0.46, "mean_absolute_difference_as_percent_of_the_mean_size": 7.5, "mean_absolute_difference_in_changes_between_members_as_percent_of_their_mean_size": null}, "RPBE against r²SCAN": {"on_each_member's_sign": {"agree": 3, "disagree": 0}, "on_each_pair's_order": {"agree": 0, "disagree": 0, "too_close_to_tell": 3}, "mean_difference": -0.8, "mean_absolute_difference_as_percent_of_the_mean_size": 13.0, "mean_absolute_difference_in_changes_between_members_as_percent_of_their_mean_size": null}}}]}